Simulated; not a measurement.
{"formula": "Na2Mg(PO4)F", "space_group": "Pbcn", "property": "effective masses", "method": {"name": "r²SCAN without spin–orbit coupling or phonons, as the bare bands' conductivity masses, averaged over each edge's carriers at 300 K", "program": "The DFT code and BoltzTraP2 26.3.1", "known_error": "We have no test on bands as narrow as its holes', whose masses depend strongly on the functional, and whose real carriers often hop as small polarons, while in our tests the electrons' masses of 12 semiconductors were 8% off HSE06's."}, "notes": ["A carrier's mass is the harmonic mean over directions.", "The distance to the next band is the least at one k-point, among the states within 0.1 eV of the edge.", "A density-of-states mass gives the effective density of states at 300 K, and can lie under the conductivity mass where a band isn't parabolic.", "The remaining notes are on the crystal's structure and ground state.", "The gap in r²SCAN is typically 20 to 30% too narrow, by our tests."], "caution": "Some of these results are doubtful; see the notes after them.", "values": {"electron_mass_mₑ": 0.52, "electron_masses_by_direction_mₑ": {"along a": 0.49, "along b": 0.52, "along c": 0.55}, "electron_density_of_states_mass_mₑ": 0.52, "effective_density_of_conduction_states_at_300_K_per_cm3": 9.4e+18, "conduction_bottom_at": "Γ", "distance_to_the_next_conduction_band_eV": 0.68, "hole_mass_mₑ": 21, "hole_masses_by_direction_mₑ": {"along c": 18, "along a": 24, "along b": 24}, "hole_density_of_states_mass_mₑ": 15, "effective_density_of_valence_states_at_300_K_per_cm3": 1.4e+21, "valence_top_at": "Γ", "distance_to_the_next_valence_band_eV": 0.0}, "structure": {"cell": {"a": 5.191, "b": 13.686, "c": 11.648}, "sites": [["Na", "8d", 0.2399, 0.2455, 0.1715], ["Na", "8d", 0.2447, 0.3772, 0.9185], ["Mg", "8d", 0.2209, 0.4865, 0.6765], ["P", "8d", 0.2064, 0.1179, 0.9123], ["O", "8d", 0.0871, 0.1018, 0.6076], ["O", "8d", 0.1473, 0.4639, 0.3476], ["O", "8d", 0.2113, 0.2819, 0.3682], ["O", "8d", 0.2362, 0.3909, 0.5418], ["F", "4c", 0, 0.0896, 0.25], ["F", "4c", 0, 0.6232, 0.25]], "relaxed_in": "r²SCAN", "starting_structure": "a measured one from the Crystallography Open Database"}, "ground_state": {"method": "r²SCAN", "program": "dft", "energy_above_hull_meV_per_atom": 0, "magnetic_order": "none"}, "notes_on_the_results": {"notes": ["A check of the slopes at some points suggests that the interpolation makes the holes about 11% too heavy."]}, "run_times": {"this_property": ["r²SCAN single point with band energies, 6 runs (72 atoms, 12 k-points): from 22 s (bands at 20 k-points) to 3.7 min (bands at 320 k-points) on 16 vCPUs, summing to 11 min.", "BoltzTraP2, band interpolation and Boltzmann transport (72 atoms, 22 bands, 264 irreducible k-points): 17 s on 4 vCPUs (AMD EPYC).", "Together these used 2.9 vCPU-hours."]}}